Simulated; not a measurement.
{"formula": "AgNbS4", "space_group": "P1", "property": "band gap", "method": {"name": "HSE06, without phonons or spin–orbit coupling, but for the values that name the coupling", "program": "dft", "known_error": "In our tests on nine compounds of Cu with an early transition metal, HSE06 was usually too wide, by 0.3 eV on average, and in two such oxides of Ag it was within 0.25."}, "notes": ["HSE06's band edges were sought on its k-mesh, at points where the ground state's bands lie at or near their edges, and where its own levels pointed to a narrower gap. So a place that symmetry doesn't fix is usually taken from those bands, and is only rough.", "Coordinates of k are in the reciprocal axes of the conventional cell."], "caution": "The crystal's structure or ground state is in some doubt; see the notes after the results.", "structure": {"cell": {"a": 6.324, "b": 7.173, "c": 7.199, "alpha": 118.23, "beta": 96.92, "gamma": 97.14}, "sites": [["Ag", "1a", 0, 0, 0], ["Ag", "1a", 0.0369, 0.4321, 0.5936], ["Nb", "1a", 0.1982, 0.7359, 0.3118], ["Nb", "1a", 0.7445, 0.7332, 0.3103], ["S", "1a", 0.0212, 0.0507, 0.3675], ["S", "1a", 0.0181, 0.787, 0.625], ["S", "1a", 0.3988, 0.5151, 0.0171], ["S", "1a", 0.4566, 0.8335, 0.1013], ["S", "1a", 0.4838, 0.63, 0.5108], ["S", "1a", 0.5439, 0.9539, 0.6115], ["S", "1a", 0.9048, 0.3979, 0.1443], ["S", "1a", 0.9015, 0.5619, 0.9726]], "relaxed_in": "r²SCAN", "starting_structure": "a calculated one from the Alexandria database"}, "values": {"band_gap_eV": 1.97, "gap_type": "indirect", "valence_top_at": "near k = (0.48, −0.12, 0.13)", "conduction_bottom_at": "zone-boundary point k = (0.5, −0.5, 0)", "least_direct_gap_eV": 2.0, "least_direct_gap_at": "zone-boundary point k = (0.5, 0, 0)", "band_gap_with_spin_orbit_eV": 1.95}, "ground_state": {"method": "r²SCAN", "program": "dft", "energy_above_hull_meV_per_atom": 71, "band_gap_eV": 1.41, "magnetic_order": "none"}, "notes_on_the_results": {"notes": ["The gap with spin–orbit coupling is HSE06's, less the 0.02 eV that the coupling takes from the gap in r²SCAN on this structure.", "The remaining notes are on the crystal's structure and ground state.", "The crystal's relaxation moved far from the starting structure."]}, "run_times": {"this_property": ["HSE06 single point with band energies (12 atoms, 60 k-points, bands at 13 k-points): 41 s on 16 vCPUs (AMD EPYC).", "r²SCAN+SOC single point with band energies (12 atoms, 36 k-points, with a search for the band edges over many further k-points): 53 s on 16 vCPUs (AMD EPYC).", "Together these used 25 vCPU-minutes.", "Of these, the runs added for a study of the band edges with spin–orbit coupling (methods run: r²SCAN+SOC) used 14 vCPU-minutes.", "A calculation may also rest on runs that weren't added for it."]}}